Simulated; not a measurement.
{"material": "amorphous Si₆₁B₂₁P₁₈ oxide", "family": "silicate glasses and oxynitrides", "design": {"base": "Si", "second": "P", "second_percent": 18, "third": "B", "third_percent": 21, "fourth": null, "fourth_percent": 0, "nitrogen": 0}, "nominal_atomic_percent": {"B": 7.04, "O": 66.5, "P": 6.03, "Si": 20.44}, "method": "One cell of this glass, which learned potentials quenched from the melt and DFT then relaxed. One cell's values scatter about the glass's. Springs kept the hot anions from pairing. So fast a quench leaves more disorder than a real glass has, and the composition may really crystallise or unmix. VASP then calculated the cells in r²SCAN+rVV10 at one k-point, without spin. A cell counts as relaxed if no force is over 0.15 eV/Å. A learned potential proposes how the ions follow a strain or a field, and directions in which it slides are pinned. That can leave one cell's modulus a fifth too high. The moduli are Voigt's averages, an upper bound. Neighbours are counted within 1.32 times the cation's usual distance to its three nearest anions, and their means are over the cations. The mean bond length averages each kind of bond's median. The formation energy is from the elements' crystals and molecules, whose runs had their own cutoff and k-meshes, with no correction. The electrons' responses are plain r²SCAN's. The spectrum is of independent electrons on a finer mesh, with the empty bands raised by HSE06's shift. Tauc's line is fitted where α is 30,000 to 200,000 per cm, and no gap is given where it ends well below the cells' lowest transitions. The index is at 633 nm, from ε∞ in a finite field, with that spectrum's dispersion.", "check_against_measurements": {"summary": "Against measurements on dense films and bulk glasses of oxides and oxynitrides, this method's mean error, and its root-mean-square error in a change, were: density 1% low and 5% (45 cases); Young's modulus 18% low and 21% (29 cases); index 1% high and 3% (34 cases); dielectric constant κ 3% low and 37% (76 cases); Tauc gap 13% low and 23% (31 cases, and 1 with no value). Over amorphous materials of all sorts, they were 1% high and 2% for 50 bond lengths, and 1% high and 13% for 53 coordination numbers. No formation energy or thermal conductivity was compared.", "properties": {"density": {"bar": "met", "least_change_taken_as_resolved": "12%"}, "Young's modulus": {"bar": "missed, with an error in a change of 21% (23% among films), against a bar of 11% and 64% for predicting no change", "least_change_taken_as_resolved": "26%"}, "refractive index": {"bar": "missed, with an error in a change of 4.1% among films, against a bar of 3.5% and 19% for predicting no change", "least_change_taken_as_resolved": "7%"}, "dielectric constant κ": {"bar": "missed, with an error in a change of 37% (45% among films), against a bar of 15% and 90% for predicting no change", "least_change_taken_as_resolved": "45%"}, "Tauc gap": {"bar": "missed, with an error in a change of 23%, against a bar of 9% and 39% for predicting no change", "least_change_taken_as_resolved": "26%"}, "mean bond length": {"bar": "missed, with an error in a change of 2.7% among films, against a bar of 2% and 22% for predicting no change", "least_change_taken_as_resolved": "4%"}, "mean coordination number": {"bar": "missed, with an error in a change of 13% (15% among films), against a bar of 10% and 69% for predicting no change", "least_change_taken_as_resolved": "17%"}}}, "atoms_in_the_cell": {"B": 8, "O": 69, "P": 6, "Si": 21}, "density_g_per_cm3": 2.169, "youngs_modulus_gpa": 46.838, "mean_coordination": 3.8, "mean_bond_length_angstrom": 1.564, "formation_energy_ev_per_atom": -2.709, "static_dielectric_constant": 3.958, "refractive_index": 1.467, "tauc_gap_ev": 7.771, "bulk_modulus_gpa": 26.823, "shear_modulus_gpa": 19.371, "electronic_dielectric_constant": 2.128, "hse06_gap_between_levels_at_gamma_ev": 3.738, "failures": [], "structure_from_the_learned_potential": {"cubic_cell_side_angstrom": 11.48, "positions_angstrom": {"B": [[4.004, 0.797, 8.718], [2.611, 5.251, 3.045], [3.837, 3.677, 1.448], [8.739, 7.531, 11.445], [4.101, 10.308, 4.859], [4.521, 10.352, 7.322], [4.741, 6.418, 2.766], [9.554, 3.153, 4.329]], "O": [[5.293, 10.355, 4.244], [5.469, 7.653, 10.558], [7.561, 7.493, 0.74], [11.037, 1.638, 6.23], [8.731, 3.145, 5.423], [4.179, 3.63, 0.142], [3.449, 6.304, 3.201], [10.261, 9.434, 9.617], [4.512, 1.757, 7.891], [3.543, 7.974, 8.83], [2.762, 10.658, 0.059], [9.913, 0.171, 2.448], [6.692, 3.06, 7.064], [7.815, 10.754, 3.374], [1.113, 8.351, 9.75], [1.781, 9.251, 7.352], [6.808, 1.198, 5.212], [3.463, 1.181, 9.907], [3.952, 10.697, 6.163], [11.034, 10.599, 6.879], [1.614, 6.581, 7.841], [7.247, 10.318, 5.798], [9.056, 1.879, 0.613], [1.391, 10.78, 2.131], [0.233, 5.274, 6.113], [0.891, 10.767, 9.225], [4.142, 5.512, 9.782], [6.787, 5.835, 5.79], [5.757, 5.904, 3.575], [0.264, 4.326, 8.538], [9.052, 2.575, 3.179], [1.236, 0.607, 4.445], [5.795, 3.436, 9.535], [0.418, 9.888, 0.072], [2.842, 4.404, 1.961], [1.746, 0.551, 7.027], [10.52, 6.641, 8.149], [9.936, 7.69, 0.443], [5.656, 6.678, 8.048], [4.352, 5.021, 5.582], [6.777, 1.094, 8.828], [7.637, 10.109, 8.291], [5.085, 6.967, 1.59], [9.798, 5.088, 10.109], [5.945, 0.846, 2.94], [1.542, 5.028, 3.842], [3.402, 0.827, 3.05], [6.217, 5.29, 11.388], [8.504, 7.33, 10.044], [4.164, 10.938, 8.486], [6.323, 3.738, 4.569], [4.569, 0.846, 0.841], [8.139, 5.74, 8.05], [8.922, 0.688, 7.388], [10.796, 3.688, 4.304], [11.267, 1.015, 11.092], [5.492, 9.352, 7.33], [4.585, 2.854, 2.335], [1.596, 2.997, 5.543], [9.53, 0.097, 4.881], [2.129, 1.745, 0.582], [8.876, 0.218, 10.036], [2.246, 8.491, 1.288], [7.552, 8.064, 6.889], [9.904, 2.589, 9.591], [10.012, 9.396, 3.634], [11.361, 2.29, 1.867], [2.951, 10.036, 4.167], [0.384, 3.567, 11.057]], "P": [[9.379, 10.692, 3.577], [5.658, 5.121, 4.942], [0.163, 9.572, 10.02], [4.677, 1.315, 2.319], [7.009, 9.487, 7.021], [1.749, 9.798, 0.93]], "Si": [[2.004, 8.02, 8.411], [9.736, 1.401, 10.684], [5.094, 4.458, 10.569], [9.83, 1.752, 2.039], [10.847, 3.907, 9.822], [10.098, 0.337, 6.365], [1.016, 10.667, 7.584], [0.271, 5.702, 7.658], [0.689, 4.255, 4.96], [0.588, 2.195, 0.412], [4.698, 6.97, 9.316], [8.078, 0.175, 8.652], [6.622, 11.314, 4.334], [5.95, 2.399, 8.322], [3.193, 0.731, 11.405], [7.011, 6.522, 7.241], [1.113, 1.488, 5.822], [6.146, 6.881, 0.353], [9.261, 6.267, 9.13], [7.165, 2.734, 5.552], [2.184, 11.258, 3.46]]}}, "structure_relaxed_by_dft": {"cubic_cell_side_angstrom": 11.461, "positions_angstrom": {"B": [[3.979, 0.819, 8.712], [2.639, 5.29, 3.015], [3.873, 3.65, 1.463], [8.865, 7.58, 11.33], [4.087, 10.255, 4.832], [4.473, 10.358, 7.28], [4.76, 6.458, 2.726], [9.555, 3.168, 4.349]], "O": [[5.297, 10.276, 4.245], [5.533, 7.676, 10.551], [7.685, 7.511, 0.712], [11.028, 1.632, 6.24], [8.733, 3.13, 5.449], [4.287, 3.586, 0.18], [3.455, 6.373, 3.14], [10.181, 9.511, 9.488], [4.493, 1.798, 7.91], [3.517, 7.979, 8.932], [2.669, 10.641, 0.078], [9.88, 0.199, 2.457], [6.666, 3.066, 7.043], [7.819, 10.708, 3.387], [1.019, 8.327, 9.737], [1.824, 9.248, 7.388], [6.8, 1.182, 5.199], [3.436, 1.167, 9.909], [3.924, 10.72, 6.114], [11.061, 10.567, 6.842], [1.628, 6.574, 7.869], [7.233, 10.299, 5.816], [9.041, 1.918, 0.623], [1.321, 10.712, 2.149], [0.312, 5.272, 6.095], [0.866, 10.741, 9.241], [4.163, 5.524, 9.85], [6.67, 5.843, 5.775], [5.735, 5.846, 3.527], [0.278, 4.314, 8.521], [9.036, 2.596, 3.2], [1.239, 0.549, 4.478], [5.836, 3.469, 9.527], [0.33, 9.887, 0.067], [2.916, 4.44, 1.943], [1.758, 0.57, 7.063], [10.497, 6.611, 8.095], [10.077, 7.76, 0.209], [5.61, 6.673, 8.054], [4.292, 4.929, 5.473], [6.765, 1.103, 8.801], [7.543, 10.087, 8.303], [5.179, 7.049, 1.597], [9.741, 5.058, 10.042], [5.914, 0.79, 2.943], [1.578, 5.023, 3.807], [3.378, 0.735, 3.046], [6.268, 5.318, 11.406], [8.433, 7.328, 9.935], [4.139, 10.946, 8.447], [6.338, 3.724, 4.546], [4.536, 0.796, 0.85], [8.115, 5.702, 7.968], [8.925, 0.624, 7.404], [10.799, 3.691, 4.322], [11.24, 1.017, 11.106], [5.427, 9.333, 7.275], [4.529, 2.778, 2.378], [1.617, 2.974, 5.507], [9.516, 0.095, 4.884], [2.124, 1.767, 0.605], [8.817, 0.226, 10.066], [2.156, 8.445, 1.234], [7.493, 8.048, 6.883], [9.901, 2.559, 9.558], [10.046, 9.405, 3.618], [11.346, 2.306, 1.891], [2.942, 9.938, 4.142], [0.364, 3.568, 11.039]], "P": [[9.379, 10.684, 3.575], [5.618, 5.078, 4.89], [0.07, 9.542, 10.004], [4.643, 1.25, 2.329], [6.949, 9.463, 7.024], [1.653, 9.758, 0.919]], "Si": [[1.993, 8.012, 8.453], [9.708, 1.402, 10.681], [5.152, 4.472, 10.595], [9.807, 1.782, 2.052], [10.818, 3.9, 9.789], [10.101, 0.319, 6.365], [1.032, 10.654, 7.608], [0.291, 5.691, 7.639], [0.731, 4.253, 4.931], [0.579, 2.21, 0.429], [4.702, 6.984, 9.361], [8.052, 0.152, 8.665], [6.614, 11.261, 4.338], [5.946, 2.419, 8.32], [3.151, 0.715, 11.4], [6.956, 6.499, 7.229], [1.126, 1.477, 5.83], [6.256, 6.925, 0.359], [9.223, 6.258, 9.071], [7.163, 2.719, 5.544], [2.146, 11.164, 3.468]]}}, "run_times": ["melt and quench on the learned potential PET-MAD-S 1.6 (with VASP's single points, to correct its pressure), 6 runs (96 to 104 atoms): 6,676 to 11,226 s each on 4 vCPUs (AMD EPYC).", "r²SCAN+rVV10 relaxation in VASP, 6 runs (96 to 104 atoms): 308 to 882 s each on 16 vCPUs (AMD EPYC).", "r²SCAN response to a field in VASP, 4 runs (96 to 104 atoms): 1,134 to 1,656 s each on 16 vCPUs (AMD EPYC, Intel Xeon).", "r²SCAN response to a field in VASP (again, by damped steps, as the Born charges had missed their sum rule), 4 runs (96 to 104 atoms): 1,333 to 2,253 s each on 16 vCPUs (AMD EPYC, Intel Xeon).", "r²SCAN+rVV10 force constants in VASP, 4 runs (96 to 104 atoms): 379 to 780 s each on 16 vCPUs (AMD EPYC, Intel Xeon).", "r²SCAN+rVV10 elastic constants in VASP, 6 runs (96 to 104 atoms): 854 to 1,336 s each on 16 vCPUs (AMD EPYC).", "HSE06 levels in VASP, 4 runs (96 to 104 atoms): 135 to 201 s each on 16 vCPUs (AMD EPYC, Intel Xeon).", "r²SCAN optical spectrum in VASP, 4 runs (96 to 104 atoms): 516 to 748 s each on 16 vCPUs (AMD EPYC, Intel Xeon)."]}